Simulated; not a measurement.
{"formula": "La3NiAu3", "space_group": "Imm2", "property": "Bader charges", "method": {"name": "r²SCAN, with Bader's analysis of the density", "program": "our DFT code", "known_error": "In our tests on over 100 crystals, our DFT code's and VASP's mean charges of an element differed by 0.01 e in the median, and by about 0.3 e at most, in perchlorates, where our DFT code's match a calculation with all the electrons."}, "notes": ["Sites are numbered by element in the order of the structure's list, and are given only where an element's atoms differ by 0.05 e or more.", "A Bader charge is not an oxidation state: in a salt it's usually smaller, and in an alloy it also counts how the atoms share the space.", "Our own script averages the atoms' charges, and gives any maximum of the density on a bond between two like atoms of a non-metal or metalloid to those atoms.", "Electrons between the atoms, as in an electride, count as an atom's unless the density has a maximum there.", "The values leave out spin–orbit coupling."], "structure": {"cell": {"a": 4.011, "b": 4.642, "c": 19.095}, "sites": [["La", "2a", 0, 0, 0], ["La", "2a", 0, 0, 0.3573], ["La", "2b", 0, 0.5, 0.1711], ["Ni", "2b", 0, 0.5, 0.6013], ["Au", "2a", 0, 0, 0.5333], ["Au", "2a", 0, 0, 0.8277], ["Au", "2b", 0, 0.5, 0.7324]], "relaxed_in": "r²SCAN", "starting_structure": "a calculated one from the Alexandria database"}, "values": {"mean_charges_e": {"La": 1.5, "Ni": -0.56, "Au": -1.32}, "charges_of_unlike_sites_e": {"La1": 1.38, "La2": 1.51, "La3": 1.61, "Au1": -1.47, "Au2": -1.34, "Au3": -1.14}, "mean_basin_volumes_Å3": {"La": 23.4, "Ni": 17.9, "Au": 29.9}}, "ground_state": {"method": "r²SCAN", "program": "our DFT code", "energy_above_hull_meV_per_atom": 33, "magnetic_order": "none"}, "run_times": {"this_property": ["Our DFT code, r²SCAN single point with Bader charges (7 atoms, 512 k-points): 39 s on 4 vCPUs (AMD EPYC)."]}}